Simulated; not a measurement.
{"film": "amorphous AlN", "gas": "Ne", "method": "Plane-wave PAW DFT in VASP 6.6.1, at Γ, in fixed periodic cells with one neutral molecule or atom of the gas. The learned potential PET-MAD-S 1.6, with D3, proposed the sites and paths, and chose the optimiser's steps. Any structure here was then relaxed on r²SCAN+rVV10's own forces, with a cutoff of 400 eV and VASP's standard PAW datasets for most non-metals. Those settings also gave the vibrations, and leave multiple bonds such as N₂'s about 1% too long. Energies are single points at those structures, with more accurate datasets and a cutoff of 600 eV, in r²SCAN+rVV10, rev-vdW-DF2, PBE0-D3(BJ) and r²SCAN. The last lacks long-range dispersion, and any of them may prefer another site or path than the first's. Spin is assumed to be absent. Energies have no zero-point or thermal term, unless they say so.", "cells": "The film is modelled by 6 periodic cells, with no surface, which were chosen from 12 for a low energy and a wide gap. First the learned potential PET-MAD-S 1.6 quenched them from the melt at a median of about 100 K/ps, with springs to keep hot anions from pairing. r²SCAN, in an earlier build of our DFT code, then aged each by keeping whichever of over 100 local disturbances lowered it, and r²SCAN+rVV10 relaxed it to zero stress. This case tried 5 of them, with their atoms relaxed again in VASP.", "check_against_measurements": "This case has no verdict of its own. r²SCAN+rVV10's medians, with zero-point energy, were compared with measurements by marks that were set beforehand. Plain, melt-quenched amorphous SiO₂ passes, against silica glass. For He, Ne, H₂, O₂, Ar and N₂ the barriers to diffusion are off by 0.11 eV (14%) on average, and the permeabilities, at 200 to 1,000 °C, by a factor of 5. With Kr too, the permeabilities' activation energies are off by 0.16 eV (19%). Ar's barriers are too high, and O₂'s and N₂'s too low. SiO₂ of ordinary density that was built by bond switching is too open: its permeabilities are about 30 times too high, and their activation energies just miss their mark of 25%. A looser set of four barriers to diffusion, whose real films may differ from these cells, is off by 44%, and misses its mark of 35%. He's in amorphous ZrSiO₄ is within 1%, and water's is too low by under 10% in SiO₂ and by about a quarter in porous SiCOH, but H₂'s in hydrogenated carbon is six times too high. Against membranes that probably have pores or defects, with no mark, the activation energies of He and H₂ in SiC:H are six to eight times too high, and in the most methylated SiCOH, He's is about 20% too high and CO₂'s a third of the measured one. So a deposited film may pass a gas far more easily than these cells do.", "known_errors": "These are of the barrier to permeation in r²SCAN+rVV10, with percentages of the values' mean size. A case's cells scatter by 0.42 eV (37%) on average, as a standard deviation, so a median of five is itself rough. In cells of 22 films, nearly all of light elements, eight k-points or single points in a second code (our DFT code) each moved it by under 0.01 eV (under 1%) on average. Relaxing at the final settings moved it by 0.02 eV (1%), mostly through one cell that fell by a fifth. In the learned potential, eight copies of the cell with one molecule lowered it by 0.04 eV (3%) on average, and by up to 0.12 eV, in the 20 that converged. A harder search from another seed gave the same value, to 0.03 eV, in 24 of 28 cells, a lower one in two, a higher one in one, and no path in one. ", "film_alone": {"atoms_in_a_cell": {"Al": 54, "N": 54}, "density_g_per_cm3": 3.12, "median_gap_at_Γ_eV": {"r²SCAN+rVV10": 2.69, "rev-vdW-DF2": 2.27, "PBE0-D3(BJ)": 4.21, "r²SCAN": 2.74}}, "definitions": "A cell's path is the lowest that was found on which the gas can go on without end, in any one direction, through the periodic film. A window is a narrow place between two voids, and a top is a maximum of the energy along a path. The barrier to permeation is the highest top's energy minus the free gas's, and is negative where the whole path lies below that. The barrier to diffusion is that top's energy minus the cell's lowest site's, for a gas that has come to equilibrium among the sites. The gas has to stay whole, with no new covalent bond, though it may bind to a metal's ion, and H₂O, NH₃, HF and H₂ to any cation. Nothing here includes pinholes, cracks, grain boundaries, pores wider than a cell or transport after a reaction, any of which can carry far more in a real film. The potential searched the windows, dropping any hop in which the gas reacts, and it alone shows that a path joins up. DFT converged those of its tops that could be the highest, and their rivals, and then relaxed to both sides of the highest. A ring is a loop of the film's bonds at that top. The gas is followed in straight lines from the top to the minima on both sides, and may cross the smallest ring well before or after the top, which counts only if that ring is still whole. A larger ring is also named if one was found around the gas at the top. A top's lowest vibration is taken for the one along the path, and is left out. The gas's vibrations are harmonic, with the film held. One whose force constant is negative or under 0.05 eV/Å² is listed as soft, and is raised to that wherever it's used. The film's strain energy is that of its atoms as they stand, with the gas taken away, minus the relaxed film's. Two of the film's atoms count as bonded up to 0.33 Å beyond their covalent radii's sum, but not a metal to a metal, Si or Ge, nor two cations that only share an edge. A bond is listed as broken or made only if their distance also changes by more than 0.5 Å.", "cells_with_a_value": 5, "median_barrier_to_permeation_eV": {"r²SCAN+rVV10": 4.02, "rev-vdW-DF2": 4.22, "PBE0-D3(BJ)": 4.11, "r²SCAN": 4.15}, "methods_with_dispersion_agree_on_that": {"on_the_sign": true, "spread_eV": 0.2, "as_a_percent_of_r²SCAN+rVV10's": 5}, "median_barrier_to_diffusion_eV": {"r²SCAN+rVV10": 2.78, "rev-vdW-DF2": 2.83, "PBE0-D3(BJ)": 2.78, "r²SCAN": 2.78}, "r²SCAN+rVV10's_medians_with_the_gas's_zero-point_energy_eV": {"permeation": 4.08, "diffusion": 2.8}, "rough_permeability": {"about": "By transition-state theory at each cell's highest top alone: (kT/h) × (q_top/q_gas) × exp(−E/kT) × L²/(3V) ÷ RT. E is the barrier to permeation with no zero-point energy, L the path's repeat and V the cell's volume. q_top is the partition function of the gas's vibrations there, less the lowest, and q_gas the free ideal gas's in a unit volume, both from the bottoms of their wells. Every method takes r²SCAN+rVV10's vibrations. For a dilute gas, the flux through a film is this times the difference in pressure, divided by the thickness. It leaves out other paths and tops, tunnelling, the film's own motion and any change in the film on heating. It's therefore uncertain by a power of ten at best, and by many where the barrier is high, the film is cold or the cells differ.", "median_log10_of_mol_per_m_s_Pa": {"25 °C": {"r²SCAN+rVV10": -82.8, "rev-vdW-DF2": -86.3, "PBE0-D3(BJ)": -84.4, "r²SCAN": -85.1}, "200 °C": {"r²SCAN+rVV10": -57.5, "rev-vdW-DF2": -59.7, "PBE0-D3(BJ)": -58.5, "r²SCAN": -59.0}, "400 °C": {"r²SCAN+rVV10": -44.7, "rev-vdW-DF2": -46.2, "PBE0-D3(BJ)": -45.3, "r²SCAN": -45.7}}, "r²SCAN+rVV10's_in_each_cell": {"25 °C": [-80.4, -83.6, -84.2, -77.1, -82.8], "200 °C": [-56.0, -58.0, -58.4, -53.8, -57.5], "400 °C": [-43.6, -45.0, -45.3, -42.0, -44.7]}}, "by_cell": {"cell 1": {"search": "The potential tried 72 windows and relaxed 52 hops among 41 sites, in 18,027 force calls. The path repeats after 10.4 Å. DFT was run at 1 of its 6 tops, and at 2 of rival paths.", "highest_top": {"energy_above_the_free_gas_eV": {"r²SCAN+rVV10": 3.88, "rev-vdW-DF2": 3.92, "PBE0-D3(BJ)": 3.93, "r²SCAN": 4.02}, "r²SCAN+rVV10": {"it_is": "a converged saddle", "zero-point_energy_above_the_free_gas's_eV": 0.05, "gas's_wavenumbers_per_cm": [350, 530], "nearest_contacts_Å": "Ne···Al 2.04, Ne···N 2.15, Ne···N 2.15, Ne···Al 2.22, Ne···N 2.33, Ne···N 2.37", "gas's_Bader_charge": -0.12, "from_its_centre_to_the_untouched_film's_nearest_atom_Å": 1.68, "film's_largest_move_Å": "Al 1.07", "film's_strain_energy_eV": 1.14, "part_of_that_which_stays_once_the_film_is_relaxed_without_the_gas_eV": 0.42, "film's_bonds_changed": {"broken": {"Al–N": 3}, "made": {"Al–N": 4}}, "film's_atoms_within_4_Å_of_that_centre": "Al 1.84 0.70 0.53; N 0.57 2.07 0.00; N -1.01 -1.75 -0.73; Al 0.22 -2.08 0.73; N -2.04 0.74 0.86; N 1.97 -1.28 0.35; Al -1.30 2.28 0.04; Al -2.52 -0.66 -0.34; Al -0.13 -1.40 -2.42; N -0.58 -1.57 2.45; N 1.57 -0.64 -2.48; Al -1.57 0.04 2.57; N 2.19 1.18 2.28; Al 2.66 -1.75 -1.37; N 3.24 1.28 -0.56; Al 2.62 1.03 -2.34; N -3.07 0.27 -1.97; Al 1.20 3.33 -1.14; Al 0.77 3.44 1.39; N -2.43 2.73 -1.52; Al -1.80 -3.13 -1.62; Al -2.08 1.55 -3.01"}}, "barrier_to_diffusion_eV": {"r²SCAN+rVV10": 2.72, "rev-vdW-DF2": 2.6, "PBE0-D3(BJ)": 2.66, "r²SCAN": 2.72}, "the_step_across_that_top_in_r²SCAN+rVV10": {"gas's_move_Å": 3.5, "film's_largest_move_Å": 0.5, "smallest_ring_found_that_the_gas_passes_through": "Al₄N₄", "top_above_the_minima_on_its_two_sides,_at_the_relaxations'_settings_eV": [1.08, 2.07]}}, "cell 2": {"search": "The potential tried 74 windows and relaxed 143 hops among 62 sites, in 49,549 force calls. The path repeats after 10.7 Å. DFT was run at 2 of its 6 tops, and at 3 of rival paths.", "highest_top": {"energy_above_the_free_gas_eV": {"r²SCAN+rVV10": 4.07, "rev-vdW-DF2": 4.32, "PBE0-D3(BJ)": 4.12, "r²SCAN": 4.19}, "r²SCAN+rVV10": {"it_is": "a converged saddle", "zero-point_energy_above_the_free_gas's_eV": 0.05, "gas's_wavenumbers_per_cm": [340, 480], "nearest_contacts_Å": "Ne···Al 1.94, Ne···N 2.18, Ne···Al 2.21, Ne···N 2.33, Ne···N 2.36, Ne···Al 2.46", "gas's_Bader_charge": -0.13, "from_its_centre_to_the_untouched_film's_nearest_atom_Å": 1.24, "film's_largest_move_Å": "Al 0.79", "film's_strain_energy_eV": 1.71, "film's_bonds_changed": {"broken": {"Al–N": 1}}, "film's_atoms_within_4_Å_of_that_centre": "Al -0.29 0.63 1.81; N 0.12 1.63 -1.45; Al 0.20 -2.18 0.33; N -0.07 -1.67 -1.63; N 0.07 -1.11 2.08; Al -0.50 0.01 -2.41; N 0.82 2.01 1.63; N -2.09 0.62 1.83; Al 0.46 2.92 0.02; N 2.88 0.71 -0.29; Al 2.03 1.73 -1.57; Al 2.98 -0.97 0.39; N 2.00 -2.46 0.01; Al -3.24 0.27 0.35; Al -1.54 2.46 -1.56; Al 2.64 1.39 1.46; Al -1.84 -1.09 2.76; N -3.17 -1.48 -0.23; Al 1.66 -2.52 -1.81; N -3.08 1.55 -1.08; N 3.01 -0.35 2.19; N -0.80 -3.67 0.48; Al 1.64 -1.90 2.93; Al -2.60 -2.94 0.65"}}, "barrier_to_diffusion_eV": {"r²SCAN+rVV10": 3.68, "rev-vdW-DF2": 3.74, "PBE0-D3(BJ)": 3.62, "r²SCAN": 3.66}, "the_step_across_that_top_in_r²SCAN+rVV10": {"gas's_move_Å": 3.4, "film's_largest_move_Å": 0.9, "smallest_ring_found_that_the_gas_passes_through": "Al₄N₄", "top_above_the_minima_on_its_two_sides,_at_the_relaxations'_settings_eV": [1.41, 1.96]}}, "cell 3": {"search": "The potential tried 74 windows and relaxed 72 hops among 43 sites, in 29,699 force calls. The path repeats after 10.4 Å. DFT was run at 4 of its 6 tops, and at 11 of rival paths.", "highest_top": {"energy_above_the_free_gas_eV": {"r²SCAN+rVV10": 4.11, "rev-vdW-DF2": 4.24, "PBE0-D3(BJ)": 4.19, "r²SCAN": 4.25}, "r²SCAN+rVV10": {"it_is": "a converged saddle", "zero-point_energy_above_the_free_gas's_eV": 0.05, "gas's_wavenumbers_per_cm": [370, 460], "nearest_contacts_Å": "Ne···Al 2.02, Ne···Al 2.13, Ne···N 2.20, Ne···N 2.32, Ne···N 2.36, Ne···Al 2.41", "gas's_Bader_charge": -0.13, "from_its_centre_to_the_untouched_film's_nearest_atom_Å": 1.66, "film's_largest_move_Å": "Al 1.09", "film's_strain_energy_eV": 1.41, "film's_bonds_changed": {"broken": {"Al–N": 1}, "made": {"Al–N": 1}}, "film's_atoms_within_4_Å_of_that_centre": "Al -1.99 0.30 -0.10; Al 0.86 1.81 0.70; N 1.50 -1.38 -0.84; N -1.11 1.96 0.57; N 1.51 0.42 1.77; Al 1.76 -1.27 1.04; N -1.42 -0.18 -1.95; N -1.78 -1.47 0.77; Al 0.04 -1.42 -2.17; N 2.07 1.79 -0.69; Al 2.62 0.04 -1.25; Al -1.07 -3.27 0.19; Al 0.82 -0.48 3.32; N -0.60 -3.09 -1.63; Al -1.32 1.26 -3.08; Al 1.82 -3.17 -0.50; Al -1.51 3.37 -0.56; Al -2.18 -1.55 2.62; Al -0.81 2.99 2.16; N 1.79 -2.00 2.79; N -3.83 0.66 0.23; N 0.88 3.45 1.62; Al 1.99 2.21 -2.57; Al -3.30 -2.20 -0.09"}}, "barrier_to_diffusion_eV": {"r²SCAN+rVV10": 3.49, "rev-vdW-DF2": 3.5, "PBE0-D3(BJ)": 3.47, "r²SCAN": 3.48}, "the_step_across_that_top_in_r²SCAN+rVV10": {"gas's_move_Å": 4.0, "film's_largest_move_Å": 0.5, "smallest_ring_found_that_the_gas_passes_through": "Al₄N₄", "top_above_the_minima_on_its_two_sides,_at_the_relaxations'_settings_eV": [1.36, 1.72]}}, "cell 4": {"search": "The potential tried 71 windows and relaxed 33 hops among 37 sites, in 14,392 force calls. The path repeats after 10.6 Å. DFT was run at 4 of its 7 tops, and at 0 of rival paths.", "highest_top": {"energy_above_the_free_gas_eV": {"r²SCAN+rVV10": 3.7, "rev-vdW-DF2": 3.84, "PBE0-D3(BJ)": 3.75, "r²SCAN": 3.83}, "r²SCAN+rVV10": {"it_is": "a converged saddle", "zero-point_energy_above_the_free_gas's_eV": 0.04, "gas's_wavenumbers_per_cm": [260, 450], "nearest_contacts_Å": "Ne···N 2.22, Ne···N 2.29, Ne···Al 2.42, Ne···N 2.42, Ne···Al 2.48, Ne···Al 2.54", "gas's_Bader_charge": -0.11, "from_its_centre_to_the_untouched_film's_nearest_atom_Å": 1.32, "film's_largest_move_Å": "Al 1.44", "film's_strain_energy_eV": 1.78, "part_of_that_which_stays_once_the_film_is_relaxed_without_the_gas_eV": 0.04, "film's_bonds_changed": {"broken": {"Al–N": 2}, "made": {"Al–N": 2}}, "film's_atoms_within_4_Å_of_that_centre": "N 1.22 -1.85 -0.19; N -0.18 2.28 -0.03; Al 1.51 1.82 0.48; N -2.15 -0.05 1.11; Al -1.52 1.69 1.00; Al 0.33 -1.73 -1.83; Al -2.20 -1.33 -0.21; N -1.37 -1.18 -1.86; Al 2.61 -0.61 0.17; Al -0.01 -2.66 1.13; N 2.29 0.54 1.70; Al -1.38 -0.31 2.71; N 2.73 1.14 -0.91; Al 1.67 1.05 -2.50; N 0.03 -1.66 2.80; N 1.51 -0.71 -2.82; N -0.93 1.58 2.78; Al -0.73 2.94 -1.65; N -1.77 -2.91 0.61; Al -2.65 0.13 -2.24; Al 1.71 -0.73 2.99; N -2.29 1.92 -2.20; N -3.79 -0.36 -0.82; N 0.72 2.56 -2.85; Al -3.88 0.50 0.80"}}, "barrier_to_diffusion_eV": {"r²SCAN+rVV10": 2.67, "rev-vdW-DF2": 2.63, "PBE0-D3(BJ)": 2.61, "r²SCAN": 2.65}, "the_step_across_that_top_in_r²SCAN+rVV10": {"gas's_move_Å": 2.4, "film's_largest_move_Å": 0.9, "smallest_ring_found_that_the_gas_passes_through": "Al₅N₅", "top_above_the_minima_on_its_two_sides,_at_the_relaxations'_settings_eV": [1.0, 0.37]}}, "cell 5": {"search": "The potential tried 74 windows and relaxed 64 hops among 43 sites, in 27,081 force calls. The path repeats after 10.5 Å. DFT was run at 1 of its 5 tops, and at 8 of rival paths.", "highest_top": {"energy_above_the_free_gas_eV": {"r²SCAN+rVV10": 4.02, "rev-vdW-DF2": 4.22, "PBE0-D3(BJ)": 4.11, "r²SCAN": 4.15}, "r²SCAN+rVV10": {"it_is": "a converged saddle", "zero-point_energy_above_the_free_gas's_eV": 0.06, "gas's_wavenumbers_per_cm": [410, 530], "nearest_contacts_Å": "Ne···Al 1.99, Ne···N 2.14, Ne···N 2.19, Ne···Al 2.26, Ne···N 2.29, Ne···Al 2.30", "gas's_Bader_charge": -0.13, "from_its_centre_to_the_untouched_film's_nearest_atom_Å": 1.85, "film's_largest_move_Å": "Al 0.88", "film's_strain_energy_eV": 0.84, "part_of_that_which_stays_once_the_film_is_relaxed_without_the_gas_eV": 0.05, "film's_bonds_changed": {"broken": {"Al–N": 2}, "made": {"Al–N": 2}}, "film's_atoms_within_4_Å_of_that_centre": "Al -0.73 -1.60 0.94; N 2.12 0.24 -0.16; N -2.09 -0.16 0.62; Al 1.19 1.32 -1.39; N 0.39 -2.19 -0.54; Al -1.32 1.70 0.80; N -0.57 2.04 -0.88; Al 1.80 1.68 1.08; Al 2.15 -1.76 0.42; N 0.35 -1.39 2.47; Al -2.63 -0.38 -1.21; N 0.13 2.10 2.10; N -1.50 -0.82 -2.70; Al -0.30 -2.20 -2.31; N 1.93 2.81 -0.46; Al -1.97 2.45 -2.00; N 1.49 1.24 -3.24; Al 0.34 3.66 -0.95; N -1.34 -3.34 1.19; Al 3.62 -0.08 -1.13; Al -3.35 -0.58 1.87; Al -0.40 -3.89 -0.38; N -3.32 1.23 -1.81"}}, "barrier_to_diffusion_eV": {"r²SCAN+rVV10": 2.78, "rev-vdW-DF2": 2.83, "PBE0-D3(BJ)": 2.78, "r²SCAN": 2.78}, "the_step_across_that_top_in_r²SCAN+rVV10": {"gas's_move_Å": 4.7, "film's_largest_move_Å": 0.4, "smallest_ring_found_that_the_gas_passes_through": "Al₄N₄", "top_above_the_minima_on_its_two_sides,_at_the_relaxations'_settings_eV": [1.66, 1.42]}}}, "notes_on_the_results": {"doubts": ["At cell 5's lowest site, the film has settled 0.21 eV below its first form, even with the gas taken out, so that energy counts from the settled film."]}, "run_times": ["r²SCAN+rVV10 relaxation and vibrations of the free gas, in VASP (1 atoms): 50 s on 16 vCPUs (AMD EPYC).", "single points in r²SCAN+rVV10, then rev-vdW-DF2, then r²SCAN, then PBE0-D3(BJ), in VASP, 17 runs (1 to 109 atoms): 209 to 1,414 s each on 16 vCPUs (AMD EPYC, Intel Xeon).", "r²SCAN+rVV10 relaxation of the film alone, in VASP, 14 runs (108 atoms): 91 to 1,072 s each on 16 vCPUs (AMD EPYC, Intel Xeon).", "the search for sites and paths with the learned potential PET-MAD-S 1.6, 5 runs (109 atoms): 1,841 to 5,635 s each on 16 vCPUs (AMD EPYC).", "r²SCAN+rVV10 relaxation of the gas at a site, in VASP, 12 runs (109 atoms): 110 to 659 s each on 16 vCPUs (AMD EPYC, Intel Xeon).", "r²SCAN+rVV10 search for the saddle at a top, in VASP, 36 runs (109 atoms): 213 to 1,138 s each on 16 vCPUs (AMD EPYC, Intel Xeon).", "r²SCAN+rVV10 relaxations from both sides of the highest top, in VASP, 5 runs (109 atoms): 1,044 to 1,414 s each on 16 vCPUs (AMD EPYC).", "single points in r²SCAN+rVV10, in VASP, 10 runs (108 atoms): 131 to 239 s each on 16 vCPUs (AMD EPYC).", "r²SCAN+rVV10 vibrations of the gas in the held film, in VASP, 10 runs (109 atoms): 245 to 352 s each on 16 vCPUs (AMD EPYC, Intel Xeon)."]}